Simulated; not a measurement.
{"formula": "In", "space_group": "P6_3/mmc", "property": "relaxed structure and formation energy", "method": {"name": "r²SCAN", "program": "dft", "known_error": "On elements in our tests, it missed measured volumes by 1.5% on average. Its competing phases and elements may have used any of our builds. Put on one zero, their energies agreed within 0.13 meV per atom in nine of ten, but about one magnetic run in fifty ended in another state."}, "notes": ["A learned potential took the relaxation's first steps, and DFT finished it. No distortion of lower symmetry was looked for, except any that an order of spins or orbitals brings, so the crystal may be unstable against one.", "The hull is built from a list of measured and predicted phases of these elements, in the same method. Most of those were relaxed by a learned potential and then loosely by DFT, which in a few left the potential's cell as it was.", "The states at the Fermi level are averaged over about 0.1 eV."], "values": {"formation_energy_eV_per_atom": 0.014, "cohesive_energy_eV_per_atom": 2.39, "band_gap_eV": 0.0, "states_at_fermi_level_per_eV_per_atom": 0.44, "unenhanced_sommerfeld_coefficient_mJ_per_K2_per_mol_of_atoms": 1.04, "density_g_per_cm3": 7.21, "volume_Å3_per_atom": 26.44, "magnetic_order": "none", "dimensions_of_bonding": 3, "is_polar": false, "nearest_neighbours_Å": {"In–In": 3.33}, "neighbours": {"In": "12 In (6 at 3.33 and 6 at 3.36 Å) [anticuboctahedron]"}}, "measured": ["Measured on In (tetragonal, I4/mmm): Sommerfeld coefficient 1.6 mJ/(K²·mol of atoms).", "Measured on In (I4/mmm): Sommerfeld coefficient 1.69 mJ/(K² mol of atoms) (from the heat capacity).", "Measured on In (I4/mmm): Sommerfeld coefficient 1.59 mJ/(K²·mol of atoms) (normal state, low-temperature calorimetry).", "Measured on In (I4/mmm): band gap 0 eV (a metal, no gap).", "Measured on In (phase not stated): band gap 0 eV (a metal, no gap).", "Measured on In (I4/mmm): cohesive energy 243.3 kJ/mol (enthalpy of atomization at 298 K).", "Measured on In (I4/mmm): cohesive energy 2.52 eV per atom (0 K).", "Measured on In (I4/mmm): cohesive energy 2.49 eV per atom (sublimation energy).", "Measured on In (distorted ccp, I4/mmm): density 7.31 g/cm³.", "Measured on In (A6, I4/mmm): density 7.31 g/cm³ (298 K).", "Measured on In (distorted fcc, I4/mmm): density 7.3 g/cm³.", "Measured on In (I4/mmm): volume 25.49 Å³/atom (diffraction).", "Measured on In (I4/mmm): volume 26.02 Å³/atom (diffraction)."], "structure": {"cell": {"a": 3.329, "c": 5.51}, "sites": [["In", "2c", "1/3", "2/3", 0.25]], "relaxed_in": "r²SCAN", "before_relaxation": {"source": "a calculated one from the Open Quantum Materials Database", "space_group": "P6_3/mmc", "cell": {"a": 3.367, "c": 5.468}, "sites": [["In", "2c", "1/3", "2/3", 0.25]]}}, "notes_on_the_results": {"notes": ["The formation energy is relative to tetragonal In.", "Another structure of this formula, a measured one (COD 2100456) in space group I4/mmm, lies 13 meV per atom below the crystal. That structure has a formation energy of 0.000 eV per atom and 26.2 Å³ per atom, and is listed with 1 atom in its primitive cell. On its own mesh of k-points, that structure's gap is zero in r²SCAN.", "No moments survive from a start with parallel spins."]}, "run_times": {"relaxation_and_ground_state": ["The learned potential PET-MAD, first guess at the structure, which DFT may not use (2 atoms): 16 s on 4 vCPUs (AMD EPYC).", "r²SCAN single point (2 atoms, 196 k-points, spin-polarised): 4 s on 4 vCPUs (AMD EPYC).", "r²SCAN relaxation, 2 runs (2 atoms): 9 s (2,025 k-points, 8 steps) and 13 s (4,800 k-points, 4 steps) on 4 vCPUs (AMD EPYC).", "r²SCAN single point with band energies (2 atoms, 1,008 k-points, bands at 316 k-points): 6 s on 4 vCPUs (AMD EPYC).", "Together these used 3.2 vCPU-minutes."]}}